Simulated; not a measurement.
{"formula": "SrCr2SnO6", "space_group": "R3", "property": "lattice thermal conductivity", "of": {"temperature_K": 300}, "method": {"name": "the phonons' Boltzmann equation with three-phonon, four-phonon and isotope scattering but none by spins, and wave-like tunnelling between branches, on forces from r²SCAN+U", "program": "The DFT code, phono3py 4.13 and FourPhonon 1.3, with our own scripts for the force constants", "known_error": "In our test of r²SCAN near 300 K on 44 crystals that are bonded in three dimensions, it lay typically 13% above single crystals' measured values and 50% above polycrystals', and one in ten was off by a factor of 2. None of those was a metal or a magnet, or held hydrogen."}, "notes": ["The conductivity is a mean over directions, for the perfect lattice as it is at 0 K, whether or not that survives to this temperature.", "The force constants were fitted to the forces in 70 randomly displaced supercells, with Born charges found by perturbation theory with PBEsol+U, on the crystal as relaxed in that, with a U of 2.8 eV on Cr.", "The forces are those of the antiferromagnetic state that was calculated, at 0 K. Heat that the spins carry is left out, and so is their scattering of phonons. That scattering would lower the lattice's part, above all where the spins are disordered. In our test at 300 K, MnF₂, MnO and MnTe, and NiO and Fe₂O₃ with a U, came out at 0.7 to 1.4 times their measured conductivities, but Cr₂O₃ at 3.4 times.", "The strongest bonds set the cubic forces' share, which says little of a loosely held atom.", "The carriers' medians are weighted by the heat that each mode carries, and that of the free path needn't be the product of the other two. These medians follow whichever modes still carry the heat, so more scattering can raise them.", "Branches are counted from the lowest at each wavevector.", "The phonons' mesh has 1,089 wavevectors, and a listed mode's share of the heat is that of all its equivalent wavevectors together. The modes nearest Γ also stand for the longer waves that the mesh misses, so their shares, and those of the lowest frequencies, depend on the mesh.", "Tunnelling between branches is in the conductivity, and is left out of the shares of the heat and of the medians.", "The crystal is taken as perfectly ordered, and any mixing of its elements on one kind of site, as in a solid solution, would usually lower the conductivity, and greatly if their masses differ widely.", "The heat capacity and the diffusivity too are the vibrations' alone.", "Wavevectors q are in the reciprocal axes of the conventional cell.", "The values leave out spin–orbit coupling.", "The remaining notes are on the crystal's structure and ground state.", "In our tests on oxides, the gap in r²SCAN with a U missed measured ones by 0.5 eV on average, and was about as often too wide as too narrow.", "r²SCAN+U can choose the wrong magnetic order, or give one to a crystal that really has none."], "structure": {"cell": {"a": 5.349, "c": 13.913}, "sites": [["Sr", "3a", 0, 0, 0], ["Cr", "3a", 0, 0, 0.2347], ["Cr", "3a", 0, 0, 0.7384], ["Sn", "3a", 0, 0, 0.5318], ["O", "9b", 0.0336, 0.3331, 0.8151], ["O", "9b", 0.1134, 0.7613, 0.3072]], "relaxed_in": "r²SCAN+U (U = 1 eV on Cr)", "starting_structure": "a calculated one from the Alexandria database"}, "values": {"conductivity_W_per_m_K": 11, "conductivity_by_axis_W_per_m_K": {"a": 12, "b": 12, "c": 10}, "isotopically_pure_conductivity_W_per_m_K": 11, "conductivity_in_100_nm_grains_W_per_m_K": 5.1, "conductivity_by_axis_within_one_100_nm_grain_W_per_m_K": {"a": 5.2, "b": 5.2, "c": 5.0}, "frequency_below_which_heat_is_carried_in_100_nm_grains_cm-1": {"50%": 83, "90%": 223}, "percent_of_heat_by_the_lowest_three_branches_in_100_nm_grains": 81, "lattice_thermal_diffusivity_mm2_per_s": 4.1, "isochoric_heat_capacity_MJ_per_m3_K": 2.74, "heat_carriers": {"median_free_path_nm": 130, "median_speed_km_per_s": 3.7, "median_lifetime_ps": 26, "percent_of_heat_capacity_that_carries_half_the_heat": 0.41}, "frequency_below_which_heat_is_carried_cm-1": {"50%": 63, "90%": 120}, "percent_of_heat_by_frequency_cm-1": {"0 to 40": 17, "40 to 60": 31, "60 to 80": 19, "80 to 100": 16, "100 to 120": 6, "120 to 140": 2, "140 to 160": 1, "160 to 180": 1, "over 180": 5}, "percent_of_heat_by_branch": {"1": 26, "2": 32, "3": 33, "4": 2, "5": 1, "6": 1, "7 to 30": 5}, "modes_that_carry_the_most_heat": [{"branch": 3, "at": "q = (1/11, 0, 0)", "equivalent_wavevectors": 6, "frequency_cm-1": 48, "speed_km_per_s": 7.1, "lifetime_ps": 76, "percent_of_heat": 11.1}, {"branch": 2, "at": "q = (1/11, 0, 0)", "equivalent_wavevectors": 6, "frequency_cm-1": 27, "speed_km_per_s": 4.0, "lifetime_ps": 100, "percent_of_heat": 4.8}, {"branch": 1, "at": "q = (1/11, 0, 0)", "equivalent_wavevectors": 6, "frequency_cm-1": 25, "speed_km_per_s": 3.8, "lifetime_ps": 98, "percent_of_heat": 4.1}, {"branch": 3, "at": "q = (0, 0, 1/3)", "equivalent_wavevectors": 2, "frequency_cm-1": 51, "speed_km_per_s": 6.2, "lifetime_ps": 77, "percent_of_heat": 4.1}, {"branch": 1, "at": "q = (0, 1/11, 1/3)", "equivalent_wavevectors": 6, "frequency_cm-1": 38, "speed_km_per_s": 3.6, "lifetime_ps": 89, "percent_of_heat": 3.5}, {"branch": 3, "at": "q = (1/11, 0, 1/3)", "equivalent_wavevectors": 6, "frequency_cm-1": 69, "speed_km_per_s": 6.4, "lifetime_ps": 26, "percent_of_heat": 3.1}, {"branch": 1, "at": "q = (1/11, 0, 1/3)", "equivalent_wavevectors": 6, "frequency_cm-1": 38, "speed_km_per_s": 3.5, "lifetime_ps": 72, "percent_of_heat": 2.7}, {"branch": 3, "at": "q = (0, 1/11, 1/3)", "equivalent_wavevectors": 6, "frequency_cm-1": 69, "speed_km_per_s": 6.3, "lifetime_ps": 21, "percent_of_heat": 2.5}], "heat_capacity_weighted_anharmonic_linewidth_percent_of_frequency": 1.3, "cubic_forces_at_classical_thermal_displacements_percent_of_harmonic": 14, "four_phonon_percent_of_heat_carrying_phonons_scattering": 4, "tunnelling_percent_of_conductivity": 2}, "ground_state": {"method": "r²SCAN+U", "program": "dft", "energy_above_hull_meV_per_atom": 97, "magnetic_order": "antiferromagnetic"}, "notes_on_the_results": {"notes": ["The conductivity would be 4% higher without four-phonon scattering, and 1% lower in the relaxation-time approximation.", "Our own correction for the longest sound waves, which phono3py's mesh samples poorly, gives 17% of the conductivity.", "The grains' walls are taken to scatter every phonon. The conductivity in grains includes 0.20 W/(m K) of tunnelling, which was calculated again with the walls' scattering added to the modes' widths. The values by axis within one grain include tunnelling.", "By the fitted force constants, the lowest optical mode at Γ is 129 cm⁻¹, moving the atoms mostly along c, with 76% of its kinetic energy on Sr and 12% on Sn; and the lowest mode of the waves that double the cell, at q = (0, 1/2, 1), is 95 cm⁻¹, moving the atoms mostly along c, with 81% of its kinetic energy on Sr. A mode can be low because its atoms are heavy, so these shares needn't show which atom is held most loosely.", "A separate calculation of its harmonic spectrum, by frozen waves, found no imaginary mode at its own wavevectors."]}, "run_times": {"this_property": ["Drawing of randomly displaced supercells: 2 s on 4 vCPUs (AMD EPYC).", "r²SCAN+U single point, 74 runs (spin-polarised): from 13 s (60 atoms, 6 k-points) to 59 s (100 atoms, 2×2×2 k-mesh) on 16 vCPUs (AMD EPYC), summing to 33 min.", "PBEsol+U single point (20 atoms, 49 k-points, spin-polarised): 13 s on 4 vCPUs (AMD EPYC).", "PBEsol+U single point (20 atoms, 196 k-points, spin-polarised): 12 s on 16 vCPUs (AMD EPYC).", "PBEsol+U relaxation (20 atoms, 49 k-points, spin-polarised, 6 steps): 13 s on 16 vCPUs (AMD EPYC).", "PBEsol+U single point with band energies, 2 runs (20 atoms, 196 k-points, spin-polarised): 15 s (bands at 10 k-points) and 22 s (bands at 47 k-points) on 16 vCPUs (AMD EPYC).", "PBEsol+U DFPT permittivity and Born charges with their ground state (20 atoms, 64 k-points, further k-points of its own for the field's response, spin-polarised): 50 s on 16 vCPUs (AMD EPYC).", "phono3py and FourPhonon, phonon Boltzmann transport with three-phonon scattering and randomly sampled four-phonon processes, after a fit of force constants to given forces (10 atoms, 1,089 three-phonon q-points): 4.4 min on 16 vCPUs (AMD EPYC).", "Together these used 11 vCPU-hours."]}}